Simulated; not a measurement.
{"series": "Responses to fields and strains: AlN with 2n Mg on cation sites and n Ta on cation sites, in a cell of 48 formula units, as a film at 0% strain", "what_changes": "the number n", "about": "These values are gathered from the members' own records, and the series may have further members that aren't given here. A pair of members is compared in the methods that have both. The methods disagree on it if two put it in opposite orders, each by more than any stated margin, and it's otherwise too close to tell if one is within that margin. Signs are counted likewise. A percentage is null where the mean size is within the margin. Agreement between methods doesn't show that they're right.", "quantities": [{"quantity": "the wurtzite phase's static permittivity along c", "methods_and_checks": ["DFT, for one domain at 0 K, from structures that the learned potential PET-MAD proposed. Each functional has its own relaxations. Against measurements, the static permittivity of stress-free cells in r²SCAN+rVV10 had errors of −35 to +15% (9 values) in AlN and its alloys."], "members": [{"member": "n = 0 (Al48N48)", "r²SCAN+rVV10": 9.15, "r²SCAN": 9.17, "PBEsol": 9.8, "LDA": 9.53}, {"member": "n = 4 (Al36Mg8Ta4N48)", "r²SCAN+rVV10": 10.33, "r²SCAN": 10.34, "PBEsol": 11.14, "LDA": 10.9}, {"member": "n = 6 (Al30Mg12Ta6N48)", "r²SCAN+rVV10": 11.2, "r²SCAN": 11.18, "PBEsol": 12.12, "LDA": 11.97}], "agreement": {"margin": 0.05, "all methods": {"on_each_member's_sign": {"agree": 3, "disagree": 0}, "on_each_pair's_order": {"agree": 3, "disagree": 0}}, "r²SCAN against r²SCAN+rVV10": {"on_each_member's_sign": {"agree": 3, "disagree": 0}, "on_each_pair's_order": {"agree": 3, "disagree": 0}, "mean_difference": 0.00333, "mean_absolute_difference_as_percent_of_the_mean_size": 0.2, "mean_absolute_difference_in_changes_between_members_as_percent_of_their_mean_size": 2.0}, "PBEsol against r²SCAN+rVV10": {"on_each_member's_sign": {"agree": 3, "disagree": 0}, "on_each_pair's_order": {"agree": 3, "disagree": 0}, "mean_difference": 0.793, "mean_absolute_difference_as_percent_of_the_mean_size": 7.8, "mean_absolute_difference_in_changes_between_members_as_percent_of_their_mean_size": 13.2}, "LDA against r²SCAN+rVV10": {"on_each_member's_sign": {"agree": 3, "disagree": 0}, "on_each_pair's_order": {"agree": 3, "disagree": 0}, "mean_difference": 0.573, "mean_absolute_difference_as_percent_of_the_mean_size": 5.6, "mean_absolute_difference_in_changes_between_members_as_percent_of_their_mean_size": 19.0}}}, {"quantity": "the wurtzite phase's e33, in C/m²", "methods_and_checks": ["DFT, for one domain at 0 K, from structures that the learned potential PET-MAD proposed. Each functional has its own relaxations. Against measurements, the constants e of stress-free cells in r²SCAN+rVV10 had errors of −13 to +24% (14 values) in AlN and its alloys."], "members": [{"member": "n = 0 (Al48N48)", "r²SCAN+rVV10": 1.51, "r²SCAN": 1.47, "PBEsol": 1.59, "LDA": 1.65}, {"member": "n = 4 (Al36Mg8Ta4N48)", "r²SCAN+rVV10": 1.81, "r²SCAN": 1.75, "PBEsol": 1.9, "LDA": 2.0}, {"member": "n = 6 (Al30Mg12Ta6N48)", "r²SCAN+rVV10": 2.05, "r²SCAN": 1.96, "PBEsol": 2.15, "LDA": 2.31}], "agreement": {"margin": 0.015, "all methods": {"on_each_member's_sign": {"agree": 3, "disagree": 0}, "on_each_pair's_order": {"agree": 3, "disagree": 0}}, "r²SCAN against r²SCAN+rVV10": {"on_each_member's_sign": {"agree": 3, "disagree": 0}, "on_each_pair's_order": {"agree": 3, "disagree": 0}, "mean_difference": -0.0633, "mean_absolute_difference_as_percent_of_the_mean_size": 3.5, "mean_absolute_difference_in_changes_between_members_as_percent_of_their_mean_size": 9.3}, "PBEsol against r²SCAN+rVV10": {"on_each_member's_sign": {"agree": 3, "disagree": 0}, "on_each_pair's_order": {"agree": 3, "disagree": 0}, "mean_difference": 0.09, "mean_absolute_difference_as_percent_of_the_mean_size": 5.0, "mean_absolute_difference_in_changes_between_members_as_percent_of_their_mean_size": 3.7}, "LDA against r²SCAN+rVV10": {"on_each_member's_sign": {"agree": 3, "disagree": 0}, "on_each_pair's_order": {"agree": 3, "disagree": 0}, "mean_difference": 0.197, "mean_absolute_difference_as_percent_of_the_mean_size": 11.0, "mean_absolute_difference_in_changes_between_members_as_percent_of_their_mean_size": 22.2}}}, {"quantity": "the wurtzite phase's d33 with its plane clamped, in pm/V", "methods_and_checks": ["DFT, for one domain at 0 K, from structures that the learned potential PET-MAD proposed. Each functional has its own relaxations. Against measurements, the constants d of stress-free cells in r²SCAN+rVV10 had errors of −22 to +28% (9 values) in AlN and its alloys."], "members": [{"member": "n = 0 (Al48N48)", "r²SCAN+rVV10": 3.93, "r²SCAN": 3.82, "PBEsol": 4.48, "LDA": 4.44}, {"member": "n = 4 (Al36Mg8Ta4N48)", "r²SCAN+rVV10": 6.38, "r²SCAN": 6.13, "PBEsol": 7.31, "LDA": 7.42}, {"member": "n = 6 (Al30Mg12Ta6N48)", "r²SCAN+rVV10": 8.82, "r²SCAN": 8.34, "PBEsol": 10.28, "LDA": 10.72}], "agreement": {"margin": 0.05, "all methods": {"on_each_member's_sign": {"agree": 3, "disagree": 0}, "on_each_pair's_order": {"agree": 3, "disagree": 0}}, "r²SCAN against r²SCAN+rVV10": {"on_each_member's_sign": {"agree": 3, "disagree": 0}, "on_each_pair's_order": {"agree": 3, "disagree": 0}, "mean_difference": -0.28, "mean_absolute_difference_as_percent_of_the_mean_size": 4.4, "mean_absolute_difference_in_changes_between_members_as_percent_of_their_mean_size": 7.6}, "PBEsol against r²SCAN+rVV10": {"on_each_member's_sign": {"agree": 3, "disagree": 0}, "on_each_pair's_order": {"agree": 3, "disagree": 0}, "mean_difference": 0.98, "mean_absolute_difference_as_percent_of_the_mean_size": 15.4, "mean_absolute_difference_in_changes_between_members_as_percent_of_their_mean_size": 18.6}, "LDA against r²SCAN+rVV10": {"on_each_member's_sign": {"agree": 3, "disagree": 0}, "on_each_pair's_order": {"agree": 3, "disagree": 0}, "mean_difference": 1.15, "mean_absolute_difference_as_percent_of_the_mean_size": 18.0, "mean_absolute_difference_in_changes_between_members_as_percent_of_their_mean_size": 28.4}}}, {"quantity": "the wurtzite phase's thickness coupling kt², in %", "methods_and_checks": ["DFT, for one domain at 0 K, from structures that the learned potential PET-MAD proposed. Each functional has its own relaxations. Against measurements, the coupling of stress-free cells in r²SCAN+rVV10 had errors of −4 to +94% (7 values) in AlN and its alloys."], "members": [{"member": "n = 0 (Al48N48)", "r²SCAN+rVV10": 6.8, "r²SCAN": 6.5, "PBEsol": 7.6, "LDA": 8.0}, {"member": "n = 4 (Al36Mg8Ta4N48)", "r²SCAN+rVV10": 11.2, "r²SCAN": 10.5, "PBEsol": 12.3, "LDA": 13.3}, {"member": "n = 6 (Al30Mg12Ta6N48)", "r²SCAN+rVV10": 15.4, "r²SCAN": 14.2, "PBEsol": 17.1, "LDA": 19.0}], "agreement": {"margin": 0.15, "all methods": {"on_each_member's_sign": {"agree": 3, "disagree": 0}, "on_each_pair's_order": {"agree": 3, "disagree": 0}}, "r²SCAN against r²SCAN+rVV10": {"on_each_member's_sign": {"agree": 3, "disagree": 0}, "on_each_pair's_order": {"agree": 3, "disagree": 0}, "mean_difference": -0.733, "mean_absolute_difference_as_percent_of_the_mean_size": 6.6, "mean_absolute_difference_in_changes_between_members_as_percent_of_their_mean_size": 10.5}, "PBEsol against r²SCAN+rVV10": {"on_each_member's_sign": {"agree": 3, "disagree": 0}, "on_each_pair's_order": {"agree": 3, "disagree": 0}, "mean_difference": 1.2, "mean_absolute_difference_as_percent_of_the_mean_size": 10.8, "mean_absolute_difference_in_changes_between_members_as_percent_of_their_mean_size": 10.5}, "LDA against r²SCAN+rVV10": {"on_each_member's_sign": {"agree": 3, "disagree": 0}, "on_each_pair's_order": {"agree": 3, "disagree": 0}, "mean_difference": 2.3, "mean_absolute_difference_as_percent_of_the_mean_size": 20.7, "mean_absolute_difference_in_changes_between_members_as_percent_of_their_mean_size": 27.9}}}, {"quantity": "the wurtzite phase's C33, in GPa", "methods_and_checks": ["DFT, for one domain at 0 K, from structures that the learned potential PET-MAD proposed. Each functional has its own relaxations. Against measurements, the stiffness of stress-free cells in r²SCAN+rVV10 had errors of −16 to +14% (19 values) in AlN and its alloys."], "members": [{"member": "n = 0 (Al48N48)", "r²SCAN+rVV10": 384.0, "r²SCAN": 384.0, "PBEsol": 354.0, "LDA": 371.0}, {"member": "n = 4 (Al36Mg8Ta4N48)", "r²SCAN+rVV10": 285.0, "r²SCAN": 285.0, "PBEsol": 260.0, "LDA": 270.0}, {"member": "n = 6 (Al30Mg12Ta6N48)", "r²SCAN+rVV10": 233.0, "r²SCAN": 234.0, "PBEsol": 210.0, "LDA": 216.0}], "agreement": {"margin": 1.5, "all methods": {"on_each_member's_sign": {"agree": 3, "disagree": 0}, "on_each_pair's_order": {"agree": 3, "disagree": 0}}, "r²SCAN against r²SCAN+rVV10": {"on_each_member's_sign": {"agree": 3, "disagree": 0}, "on_each_pair's_order": {"agree": 3, "disagree": 0}, "mean_difference": 0.333, "mean_absolute_difference_as_percent_of_the_mean_size": 0.1, "mean_absolute_difference_in_changes_between_members_as_percent_of_their_mean_size": 0.7}, "PBEsol against r²SCAN+rVV10": {"on_each_member's_sign": {"agree": 3, "disagree": 0}, "on_each_pair's_order": {"agree": 3, "disagree": 0}, "mean_difference": -26.0, "mean_absolute_difference_as_percent_of_the_mean_size": 8.6, "mean_absolute_difference_in_changes_between_members_as_percent_of_their_mean_size": 4.6}, "LDA against r²SCAN+rVV10": {"on_each_member's_sign": {"agree": 3, "disagree": 0}, "on_each_pair's_order": {"agree": 3, "disagree": 0}, "mean_difference": -15.0, "mean_absolute_difference_as_percent_of_the_mean_size": 5.0, "mean_absolute_difference_in_changes_between_members_as_percent_of_their_mean_size": 2.6}}}]}